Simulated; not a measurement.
{"formula": "La3Pt8Ga3", "space_group": "C2/m", "property": "relaxed structure and formation energy", "method": {"name": "r²SCAN", "program": "our DFT code", "known_error": "On alloys and other crystals with few anions or none in our tests, it missed measured formation enthalpies by 0.05 eV per atom and volumes by 1.5% on average. Its competing phases and elements may have used any of our builds. Put on one zero, their energies agreed within 0.13 meV per atom in nine of ten, but about one magnetic run in fifty ended in another state."}, "notes": ["A learned potential took the relaxation's first steps, and DFT finished it. No distortion of lower symmetry was looked for, except any that an order of spins or orbitals brings, so the crystal may be unstable against one.", "The values with spin–orbit coupling rest on a further run, with no atom moved. All the others leave it out. In our tests on six compounds, our DFT code and VASP differed by 0.01 eV per atom on average in the coupling's effect on the formation energy.", "The hull is built from a list of measured and predicted phases of these elements, in the same method. Most of those were relaxed by a learned potential and then loosely by DFT, which in a few left the potential's cell as it was.", "In our tests the cohesive energies of 22 transition metals missed by 0.4 eV per atom on average, and a compound carries its elements' errors in proportion.", "The states at the Fermi level are averaged over about 0.1 eV.", "A label such as La1 counts that element's sites, in the structure's order.", "The formation energy is relative to double hcp La, fcc Pt and α-Ga.", "Our list of phases has no other structure of this formula, so none was compared."], "structure": {"cell": {"a": 16.187, "b": 4.351, "c": 9.097, "beta": 121.28}, "sites": [["La", "2a", 0, 0, 0], ["La", "4i", 0.2947, 0, 0.3383], ["Pt", "4i", 0.1097, 0, 0.3816], ["Pt", "4i", 0.1312, 0, 0.8339], ["Pt", "4i", 0.3558, 0, 0.7598], ["Pt", "4i", 0.4917, 0, 0.3185], ["Ga", "2c", 0, 0, 0.5], ["Ga", "4i", 0.3212, 0, 0.9969]], "relaxed_in": "r²SCAN", "before_relaxation": {"source": "a calculated one from the Alexandria database", "space_group": "C2/m", "cell": {"a": 16.248, "b": 4.399, "c": 9.14, "beta": 121.65}, "sites": [["La", "2a", 0, 0, 0], ["La", "4i", 0.2956, 0, 0.3369], ["Pt", "4i", 0.1121, 0, 0.3843], ["Pt", "4i", 0.131, 0, 0.8351], ["Pt", "4i", 0.3535, 0, 0.7554], ["Pt", "4i", 0.4928, 0, 0.318], ["Ga", "2c", 0, 0, 0.5], ["Ga", "4i", 0.3217, 0, 0.9956]]}}, "values": {"formation_energy_eV_per_atom": -1.066, "energy_above_hull_meV_per_atom": 0, "cohesive_energy_eV_per_atom": 5.76, "band_gap_eV": 0.0, "states_at_fermi_level_per_eV_per_atom": 0.32, "unenhanced_sommerfeld_coefficient_mJ_per_K2_per_mol_of_atoms": 0.75, "density_g_per_cm3": 13.26, "volume_Å3_per_atom": 19.56, "magnetic_order": "none", "formation_energy_with_spin_orbit_eV_per_atom": -1.027, "band_gap_with_spin_orbit_eV": 0.0, "states_at_fermi_level_with_spin_orbit_per_eV_per_atom": 0.33, "dimensions_of_bonding": 3, "is_polar": false, "nearest_neighbours_Å": {"Pt–Ga": 2.49, "La–Pt": 2.97}, "neighbours": {"La1": "8 Pt (2 at 2.97, 4 at 3.11 and 2 at 3.18 Å) and 4 Ga at 3.61 Å", "La2": "10 Pt at 3.03 to 3.43 Å and 3 Ga (1 at 3.35 and 2 at 3.41 Å)", "Pt1": "1 Ga at 2.51 Å, 4 Pt (2 at 2.73 and 2 at 2.75 Å) and 4 La (1 at 2.97, 2 at 3.09 and 1 at 3.22 Å)", "Pt2": "4 Ga (2 at 2.54, 1 at 2.63 and 1 at 2.65 Å), 2 Pt at 2.78 Å and 3 La (1 at 3.18 and 2 at 3.25 Å)", "Pt3": "1 Ga at 2.49 Å, 3 Pt (2 at 2.73 and 1 at 2.90 Å) and 5 La (2 at 3.03, 2 at 3.11 and 1 at 3.43 Å)", "Pt4": "3 Ga (2 at 2.69 and 1 at 2.79 Å), 6 Pt at 2.75 to 3.17 Å and 2 La at 3.24 and 3.29 Å", "Ga1": "8 Pt (2 at 2.51, 2 at 2.65 and 4 at 2.69 Å)", "Ga2": "5 Pt at 2.49 to 2.79 Å, 2 Ga at 3.19 Å and 5 La (1 at 3.35, 2 at 3.41 and 2 at 3.61 Å)"}, "lowest_mixture_of_other_formulas": [{"formula": "LaPt2Ga", "space_group": "Pnma", "share_of_atoms": 0.571, "formation_energy_eV_per_atom": -1.121, "structure_is_from": "Alexandria"}, {"formula": "LaPt4Ga", "space_group": "Cmmm", "share_of_atoms": 0.429, "formation_energy_eV_per_atom": -0.981, "structure_is_by_analogy": true}], "energy_above_that_mixture_meV_per_atom": -5}, "notes_on_the_results": {"notes": ["The relaxed crystal is itself among the listed phases, one from Alexandria.", "No lower state came from starting with parallel spins."]}, "run_times": {"relaxation_and_ground_state": ["The learned potential PET-MAD, first guess at the structure, which DFT may not use (14 atoms): 15 s on 4 vCPUs (Intel Xeon).", "Our DFT code, r²SCAN single point (14 atoms, 40 k-points, spin-polarised): 13 s on 16 vCPUs (Intel Xeon).", "Our DFT code, r²SCAN single point, 4 runs (14 atoms): from 12 s (135 k-points, light settings) to 56 s (135 k-points, spin-polarised, light settings) on 4 vCPUs, summing to 2.4 min.", "Our DFT code, r²SCAN relaxation (14 atoms, 144 k-points, 6 steps): 2.4 min on 4 vCPUs (AMD EPYC 7R32).", "Our DFT code, r²SCAN single point with band energies (14 atoms, 189 k-points, bands at 239 k-points): 35 s on 16 vCPUs (AMD EPYC).", "Our DFT code, r²SCAN single point with density of states (14 atoms, 108 k-points, 864-point k-mesh for the density of states): 3 s on one H100 GPU.", "Our DFT code, r²SCAN+SOC single point with density of states (14 atoms, 108 k-points, 864-point k-mesh for the density of states): 72 s on 16 vCPUs (AMD EPYC).", "Together these used 52 vCPU-minutes and 3 s of an H100."]}}